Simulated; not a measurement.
{"material": "amorphous Lu₀.₇Zr₀.₃O₁.₆₅ on monolayer MoSe₂", "family": "amorphous insulators on monolayer channels", "design": {"channel": "MoSe2", "host": "Lu", "guest": "Zr", "share": 0.3, "nitrogen": 0}, "what": "one periodic stack of amorphous Lu₀.₇Zr₀.₃O₁.₆₅ and monolayer MoSe₂, with two interfaces", "formula": "Lu30Mo12Zr13H8O75Se24", "method": "A stack is periodic, with one perfect trigonal prismatic sheet of 12 formula units between the two faces of a film of the insulator. The film was melted and quenched alone by the learned potential PET-MAD, with every mass set to 25 u, and four hydrogens on each face, which extra anions balance (two H₂O in an oxide). Restraints kept it within 21 Å, the anions apart, and each hydrogen on an anion near its face. That potential, with D3's dispersion, laid the sheet on the film and set the stack's height. Then r²SCAN+rVV10 relaxed its atoms for up to about eight steps at Γ, and r²SCAN at one other k-point lined up the sheet and the film's middle by the potentials at their atoms. The insulator's edges are medians over 6 cells of the glass alone, which PET-MAD quenched and r²SCAN relaxed. They are from PBE0 with 1/ε∞ of exact exchange, in one snapshot of PET-MAD's zero-point and 300 K vibrations. The sheet is cut from the 2H crystal, as r²SCAN+rVV10 relaxes that. Its edges are the free sheet's in HSE06, each moved as spin–orbit coupling moves r²SCAN's. The code is our DFT code, but for the crystal, the spin–orbit shifts and the glass's ε∞, which are VASP's.", "check_against_measurements": {"summary": "This method failed its check, against 20 barriers for holes by photoemission on MoS₂ and WS₂ of one or more layers. A change of insulator was 1.31 eV off (root mean square), where 0.5 was allowed and predicting no change gives 1.28. The values were 1.0 eV off, and the worst, one each of TiO₂ and ZnO, 2.5 eV. Three changes of channel on silica were 0.95 eV off, against 0.57. Six conduction edges by internal photoemission were from 0.4 eV too low to 1.4 eV too high. These figures are from before hydrogen was tethered to the anions in the melt. The channel's gap, which the barrier for electrons subtracts, is unchecked, as are the density, the permittivity and the bonds.", "properties": {}}, "caveats": ["The barriers rest on the dipoles of the film's faces, which the potential and the assumed amount of hydrogen set, and the standard errors leave that out. The potential feels no long-range field, and nothing keeps a film unpolarised. So a stack's barriers are for the film's middle, between faces whose own can differ by 2 eV. An insulator that is grown on a sheet may meet it quite differently, and its screening of the sheet's gap isn't included.", "A stack has a gap if r²SCAN gives it over 0.3 eV at its one k-point. The others are averaged in, and the mean is unsound if they are the majority.", "By our own rule, a cell is partly crystallised if its cations' strongest Bragg peak is over half a perfect crystal's. Glassy ones have 0.15 to 0.4 of it, and some lie between.", "The hybrid's gaps of these glasses can miss those of real films by about 2 eV either way. Silica's is 9.9 eV against a measured 8.9 (Afanas'ev and Stesmans, 2000).", "The quick quench leaves defects in some films, such as molecules of water, or silicon with under four anions."], "this_stack": {"electron_barrier_ev": 2.854, "hole_barrier_ev": 1.172, "r2scan_gap_at_one_k_point_ev": 1.705}, "mean_of_all_stacks": {"electron_barrier_ev": 2.535, "hole_barrier_ev": 1.491, "percent_with_a_gap": 100.0}, "partly_crystallised": false, "strongest_bragg_peak_of_the_cations": 0.339, "closest_pair_across_without_hydrogen": {"atoms": "Se–O", "angstrom": 2.96}, "hydrogens_on_no_anion": 0, "quench_ps": 13.8, "structure_from_learned_potential": {"lattice_angstrom": [[11.46, 0.0, 0.0], [-5.73, 9.924, 0.0], [0.0, 0.0, 24.81]], "sites_fractional": [["Mo", 0.1638, 0.6981, 0.05], ["Se", 0.8339, 0.3662, 0.9828], ["Se", 0.8312, 0.3647, 0.1165], ["Mo", 0.3313, 0.0319, 0.0486], ["Se", 0.998, 0.6984, 0.9832], ["Se", 0.9973, 0.6981, 0.1166], ["Mo", 0.1646, 0.1962, 0.0494], ["Se", 0.8314, 0.866, 0.9835], ["Se", 0.8312, 0.8635, 0.1168], ["Mo", 0.332, 0.5325, 0.0492], ["Se", 0.9962, 0.1951, 0.9848], ["Se", 1.0, 0.198, 0.1169], ["Mo", 0.4979, 0.8635, 0.0491], ["Se", 0.1643, 0.5328, 0.9842], ["Se", 0.1657, 0.5318, 0.1166], ["Mo", 0.4999, 0.3659, 0.0484], ["Se", 0.164, 0.0304, 0.982], ["Se", 0.1655, 0.0307, 0.1158], ["Mo", 0.6651, 0.698, 0.0493], ["Se", 0.3303, 0.3642, 0.9823], ["Se", 0.3327, 0.3654, 0.1148], ["Mo", 0.832, 0.0305, 0.0508], ["Se", 0.4986, 0.6977, 0.9826], ["Se", 0.4982, 0.6982, 0.116], ["Mo", 0.6657, 0.1994, 0.0491], ["Se", 0.33, 0.8627, 0.9829], ["Se", 0.3321, 0.866, 0.116], ["Mo", 0.8319, 0.5318, 0.0494], ["Se", 0.4992, 0.1998, 0.9827], ["Se", 0.498, 0.1986, 0.1152], ["Mo", 0.9979, 0.8648, 0.0495], ["Se", 0.667, 0.5329, 0.9819], ["Se", 0.6646, 0.531, 0.1159], ["Mo", 0.9985, 0.3646, 0.0504], ["Se", 0.6667, 0.0312, 0.9839], ["Se", 0.6636, 0.0314, 0.1162], ["O", 0.8127, 0.3659, 0.2873], ["O", 0.487, 0.0452, 0.8782], ["O", 0.3576, 0.6468, 0.5719], ["Lu", 0.6784, 0.043, 0.8601], ["Zr", 0.5147, 0.9507, 0.7322], ["Lu", 0.059, 0.6291, 0.6017], ["Lu", 0.7293, 0.8399, 0.4932], ["O", 0.2805, 0.3459, 0.3464], ["Zr", 0.1203, 0.1866, 0.4911], ["Lu", 0.4568, 0.3676, 0.3987], ["O", 0.8642, 0.7697, 0.4647], ["O", 0.3139, 0.6555, 0.3719], ["Zr", 0.028, 0.7772, 0.6991], ["Zr", 0.5143, 0.7396, 0.3833], ["O", 0.3147, 0.5212, 0.7861], ["Zr", 0.7704, 0.6627, 0.5951], ["O", 0.2022, 0.7544, 0.6662], ["O", 0.3456, 0.5541, 0.6763], ["O", 0.3553, 0.8031, 0.7765], ["O", 0.3779, 0.9429, 0.4508], ["Lu", 0.2968, 0.3967, 0.8511], ["O", 0.536, 0.5797, 0.3676], ["Zr", 0.6789, 0.5732, 0.833], ["Lu", 0.8561, 0.3722, 0.6555], ["O", 0.6409, 0.4712, 0.5738], ["O", 0.5811, 0.5151, 0.4669], ["O", 0.7042, 0.1585, 0.3931], ["Lu", 0.4927, 0.7024, 0.8045], ["O", 0.2453, 0.5487, 0.4747], ["O", 0.9507, 0.7323, 0.3695], ["Lu", 0.8935, 0.2204, 0.7757], ["O", 0.4306, 0.9596, 0.5564], ["O", 0.0642, 0.1705, 0.5693], ["Lu", 0.9783, 0.4644, 0.8514], ["O", 0.5492, 0.2203, 0.5453], ["O", 0.276, 0.2547, 0.7946], ["Lu", 0.9501, 0.9174, 0.3934], ["O", 0.705, 0.7099, 0.6627], ["O", 0.6922, 0.02, 0.7724], ["Lu", 0.202, 0.4326, 0.6149], ["Lu", 0.4757, 0.0628, 0.3812], ["Lu", 0.7379, 0.634, 0.4008], ["O", 0.4998, 0.8359, 0.8646], ["O", 0.0759, 0.0527, 0.3376], ["Lu", 0.6655, 0.3918, 0.4924], ["Lu", 0.616, 0.0981, 0.5962], ["Zr", 0.2476, 0.1815, 0.309], ["O", 0.8914, 0.5984, 0.6562], ["O", 0.3632, 0.3888, 0.5789], ["O", 0.5011, 0.5466, 0.864], ["O", 0.2007, 0.9884, 0.6981], ["O", 0.2485, 0.1871, 0.2295], ["Lu", 0.6011, 0.2924, 0.7302], ["O", 0.6164, 0.6884, 0.5583], ["Lu", 0.5191, 0.718, 0.6328], ["Zr", 0.3758, 0.0743, 0.5039], ["O", 0.8689, 0.8736, 0.5622], ["Lu", 0.3469, 0.3966, 0.7241], ["O", 0.1777, 0.0383, 0.4875], ["O", 0.0396, 0.4255, 0.7787], ["O", 0.1756, 0.2814, 0.6771], ["O", 0.8343, 0.2063, 0.6105], ["O", 0.0589, 0.4701, 0.5589], ["Lu", 0.0092, 0.7587, 0.8281], ["Lu", 0.206, 0.4473, 0.3969], ["O", 0.5863, 0.4379, 0.7755], ["O", 0.6586, 0.9374, 0.629], ["O", 0.6786, 0.7176, 0.7893], ["O", 0.4117, 0.1944, 0.3433], ["Lu", 0.8234, 0.1618, 0.4592], ["O", 0.6906, 0.4315, 0.3975], ["O", 0.2946, 0.3404, 0.4575], ["O", 0.0711, 0.4844, 0.6624], ["Lu", 0.3326, 0.763, 0.5033], ["O", 0.8652, 0.036, 0.8423], ["O", 0.8316, 0.3548, 0.4754], ["Zr", 0.3235, 0.846, 0.854], ["Lu", 0.4294, 0.5383, 0.5133], ["O", 0.1452, 0.6819, 0.8661], ["O", 0.3086, 0.1084, 0.5901], ["O", 0.7846, 0.2839, 0.7285], ["Lu", 0.2863, 0.0826, 0.7716], ["Lu", 0.7704, 0.8577, 0.7249], ["O", 0.9421, 0.8327, 0.7549], ["O", 0.5471, 0.9205, 0.3468], ["O", 0.4778, 0.1007, 0.7654], ["O", 0.735, 0.0263, 0.5243], ["O", 0.7332, 0.8336, 0.3951], ["O", 0.6387, 0.2835, 0.6439], ["O", 0.1129, 0.6915, 0.463], ["Zr", 0.285, 0.9247, 0.621], ["Lu", 0.0268, 0.8293, 0.5214], ["Zr", 0.037, 0.4884, 0.4812], ["Zr", 0.8477, 0.0363, 0.5993], ["O", 0.107, 0.3696, 0.8786], ["Lu", 0.1342, 0.0972, 0.6424], ["Lu", 0.8159, 0.3641, 0.3672], ["O", 0.4268, 0.2832, 0.6858], ["O", 0.4816, 0.2156, 0.4481], ["O", 0.2156, 0.9386, 0.8332], ["Lu", 0.1251, 0.7077, 0.379], ["O", 0.8449, 0.764, 0.8709], ["O", 0.0631, 0.8629, 0.617], ["O", 0.5451, 0.7919, 0.7203], ["O", 0.0382, 0.3046, 0.458], ["O", 0.1944, 0.8005, 0.5544], ["O", 0.8155, 0.2531, 0.8454], ["O", 0.0312, 0.4846, 0.3878], ["O", 0.9041, 0.6252, 0.5479], ["O", 0.9256, 0.0165, 0.6702], ["O", 0.8473, 0.5488, 0.8407], ["O", 0.9422, 0.0486, 0.4565], ["Zr", 0.4802, 0.3059, 0.6065], ["O", 0.5113, 0.7496, 0.4648], ["O", 0.4687, 0.0006, 0.6614], ["Lu", 0.1879, 0.5931, 0.7319], ["O", 0.2799, 0.8995, 0.3422], ["O", 0.0668, 0.6851, 0.758], ["H", 0.2971, 0.893, 0.3047], ["H", 0.8058, 0.3648, 0.2488], ["H", 0.285, 0.245, 0.199], ["H", 0.641, 0.9905, 0.3491], ["H", 0.0654, 0.3123, 0.9095], ["H", 0.4772, 0.1245, 0.8785], ["H", 0.8336, 0.84, 0.8615], ["H", 0.933, 0.0629, 0.8706]]}, "structure_after_r2scan": {"lattice_angstrom": [[11.46, 0.0, 0.0], [-5.73, 9.924, 0.0], [0.0, 0.0, 24.81]], "sites_fractional": [["Mo", 0.1571, 0.7095, 0.0501], ["Se", 0.8276, 0.3776, 0.9822], ["Se", 0.824, 0.3762, 0.1166], ["Mo", 0.3249, 0.0436, 0.0486], ["Se", 0.9921, 0.7103, 0.9822], ["Se", 0.9907, 0.7098, 0.1168], ["Mo", 0.1575, 0.2077, 0.0499], ["Se", 0.8242, 0.8778, 0.9831], ["Se", 0.8243, 0.8737, 0.1174], ["Mo", 0.3247, 0.5438, 0.0493], ["Se", 0.9883, 0.2058, 0.985], ["Se", 0.9929, 0.2092, 0.118], ["Mo", 0.491, 0.8744, 0.0492], ["Se", 0.1566, 0.5438, 0.9837], ["Se", 0.1587, 0.5436, 0.1173], ["Mo", 0.4928, 0.3767, 0.0486], ["Se", 0.157, 0.0424, 0.9817], ["Se", 0.1583, 0.0415, 0.1164], ["Mo", 0.6577, 0.7092, 0.0492], ["Se", 0.3235, 0.3751, 0.9825], ["Se", 0.3259, 0.3769, 0.1153], ["Mo", 0.8244, 0.0415, 0.0517], ["Se", 0.4912, 0.7083, 0.982], ["Se", 0.4914, 0.7092, 0.1165], ["Mo", 0.6583, 0.2105, 0.0489], ["Se", 0.3234, 0.8739, 0.9825], ["Se", 0.3253, 0.8774, 0.1161], ["Mo", 0.8258, 0.5435, 0.0492], ["Se", 0.4921, 0.2108, 0.9817], ["Se", 0.4914, 0.2099, 0.1158], ["Mo", 0.9911, 0.8761, 0.0493], ["Se", 0.6604, 0.544, 0.9817], ["Se", 0.6583, 0.5424, 0.1159], ["Mo", 0.9919, 0.3759, 0.0506], ["Se", 0.6605, 0.042, 0.9838], ["Se", 0.6557, 0.0428, 0.1167], ["O", 0.8125, 0.363, 0.2851], ["O", 0.4977, 0.0541, 0.877], ["O", 0.3579, 0.6409, 0.572], ["Lu", 0.684, 0.0452, 0.8609], ["Zr", 0.5085, 0.9471, 0.7338], ["Lu", 0.0591, 0.6252, 0.601], ["Lu", 0.7282, 0.8344, 0.4935], ["O", 0.2778, 0.3327, 0.3456], ["Zr", 0.1224, 0.182, 0.4901], ["Lu", 0.4566, 0.3586, 0.3984], ["O", 0.8659, 0.7686, 0.4635], ["O", 0.3155, 0.6499, 0.3704], ["Zr", 0.0305, 0.7717, 0.6997], ["Zr", 0.5151, 0.7346, 0.383], ["O", 0.3204, 0.5234, 0.788], ["Zr", 0.7706, 0.6582, 0.5954], ["O", 0.2008, 0.7509, 0.6676], ["O", 0.3424, 0.5532, 0.6775], ["O", 0.3552, 0.7982, 0.7788], ["O", 0.3799, 0.9373, 0.4511], ["Lu", 0.3017, 0.3993, 0.8526], ["O", 0.5315, 0.5709, 0.3691], ["Zr", 0.6838, 0.5718, 0.8387], ["Lu", 0.853, 0.3714, 0.6565], ["O", 0.6436, 0.4659, 0.5753], ["O", 0.5852, 0.5099, 0.4676], ["O", 0.706, 0.1546, 0.3907], ["Lu", 0.4991, 0.7032, 0.8057], ["O", 0.2488, 0.5429, 0.4739], ["O", 0.9506, 0.7245, 0.3695], ["Lu", 0.8937, 0.2201, 0.7744], ["O", 0.4312, 0.9554, 0.5566], ["O", 0.0632, 0.1656, 0.5678], ["Lu", 0.9877, 0.4671, 0.8532], ["O", 0.5487, 0.2164, 0.546], ["O", 0.272, 0.2527, 0.7961], ["Lu", 0.9486, 0.9114, 0.3908], ["O", 0.7054, 0.7037, 0.6638], ["O", 0.6824, 0.0331, 0.7751], ["Lu", 0.2011, 0.4304, 0.6134], ["Lu", 0.4772, 0.0565, 0.3813], ["Lu", 0.7366, 0.6269, 0.4014], ["O", 0.5058, 0.8369, 0.8673], ["O", 0.078, 0.0366, 0.3321], ["Lu", 0.667, 0.3847, 0.4927], ["Lu", 0.6141, 0.0947, 0.5976], ["Zr", 0.2504, 0.1727, 0.3066], ["O", 0.8927, 0.5959, 0.6569], ["O", 0.3643, 0.3862, 0.5788], ["O", 0.5047, 0.5487, 0.8683], ["O", 0.2013, 0.9867, 0.6979], ["O", 0.2651, 0.1985, 0.2261], ["Lu", 0.5979, 0.2882, 0.733], ["O", 0.6167, 0.6826, 0.5584], ["Lu", 0.5204, 0.7138, 0.6327], ["Zr", 0.3773, 0.0687, 0.5042], ["O", 0.87, 0.8699, 0.5621], ["Lu", 0.3351, 0.3903, 0.7238], ["O", 0.1806, 0.0346, 0.4888], ["O", 0.0473, 0.4225, 0.7809], ["O", 0.1716, 0.2738, 0.6755], ["O", 0.8327, 0.2019, 0.6127], ["O", 0.0609, 0.467, 0.558], ["Lu", 0.0131, 0.7582, 0.8296], ["Lu", 0.2093, 0.4424, 0.3954], ["O", 0.5948, 0.424, 0.7879], ["O", 0.6555, 0.9299, 0.6245], ["O", 0.6815, 0.7089, 0.7904], ["O", 0.4128, 0.1869, 0.3427], ["Lu", 0.8264, 0.1569, 0.4564], ["O", 0.689, 0.4246, 0.3959], ["O", 0.2973, 0.3355, 0.457], ["O", 0.0697, 0.4796, 0.663], ["Lu", 0.3325, 0.7572, 0.5032], ["O", 0.8718, 0.0368, 0.8296], ["O", 0.8338, 0.3503, 0.4735], ["Zr", 0.3294, 0.8479, 0.8554], ["Lu", 0.4299, 0.5323, 0.5123], ["O", 0.1549, 0.6839, 0.8699], ["O", 0.3103, 0.1058, 0.5924], ["O", 0.7875, 0.2937, 0.7314], ["Lu", 0.2749, 0.0764, 0.7733], ["Lu", 0.776, 0.8508, 0.7255], ["O", 0.951, 0.8338, 0.7568], ["O", 0.5466, 0.9146, 0.3449], ["O", 0.466, 0.0957, 0.7655], ["O", 0.7421, 0.025, 0.5223], ["O", 0.7323, 0.8281, 0.3922], ["O", 0.6342, 0.2735, 0.6455], ["O", 0.1164, 0.6845, 0.4627], ["Zr", 0.2845, 0.921, 0.6212], ["Lu", 0.0254, 0.8268, 0.5215], ["Zr", 0.04, 0.4819, 0.48], ["Zr", 0.8463, 0.0336, 0.5983], ["O", 0.1184, 0.3776, 0.8867], ["Lu", 0.1286, 0.0885, 0.6408], ["Lu", 0.8172, 0.3612, 0.3659], ["O", 0.4399, 0.3028, 0.6876], ["O", 0.4848, 0.2092, 0.448], ["O", 0.2171, 0.9373, 0.8364], ["Lu", 0.1261, 0.7022, 0.3785], ["O", 0.852, 0.7718, 0.873], ["O", 0.0622, 0.8574, 0.6179], ["O", 0.5549, 0.7975, 0.7221], ["O", 0.0413, 0.3009, 0.456], ["O", 0.1941, 0.7975, 0.5545], ["O", 0.8327, 0.2542, 0.8508], ["O", 0.034, 0.4807, 0.3861], ["O", 0.9043, 0.6224, 0.5484], ["O", 0.9219, 0.0092, 0.6697], ["O", 0.8561, 0.5521, 0.8491], ["O", 0.9478, 0.0461, 0.4532], ["Zr", 0.4806, 0.3047, 0.6074], ["O", 0.5131, 0.7456, 0.4645], ["O", 0.4664, 0.9926, 0.6621], ["Lu", 0.1892, 0.5904, 0.7319], ["O", 0.2859, 0.8906, 0.3402], ["O", 0.066, 0.6786, 0.7604], ["H", 0.3211, 0.8673, 0.3092], ["H", 0.7928, 0.3614, 0.2477], ["H", 0.3231, 0.2817, 0.2079], ["H", 0.6418, 0.9817, 0.3452], ["H", 0.0442, 0.2876, 0.8933], ["H", 0.4904, 0.1317, 0.8678], ["H", 0.8382, 0.8442, 0.8608], ["H", 0.9476, 0.0568, 0.8524]]}, "definitions": "The barrier for holes is the channel's valence edge less the insulator's, and that for electrons is the insulator's conduction edge less the channel's. By our own rule, the glass's valence edge passes over one filled level for every 20 anions, which in oxides usually puts it 0.2 to 0.7 eV under the highest, and with nitrogen can put it further. Its conduction edge passes over up to as many empty levels that are spread over fewer than ten atoms.", "run_times": ["r²SCAN and HSE06 on the channel in our DFT code, 2 runs (3 to 12 atoms): 10 to 58 s each on 16 vCPUs (AMD EPYC).", "melt, quench and vibrations of the glass with PET-MAD, 6 runs (98 atoms): 1,719 to 1,880 s each on 4 vCPUs (AMD EPYC).", "r²SCAN relaxation of the glass in our DFT code, 6 runs (98 atoms): 248 to 1,108 s each on 16 vCPUs (AMD EPYC, Intel Xeon).", "levels of the glass in our DFT code, once with HSE06 and twice with dielectric-dependent PBE0, 6 runs (98 atoms): 368 to 1,515 s each on 16 vCPUs (AMD EPYC, Intel Xeon).", "melt and quench of the film with PET-MAD, 16 runs (126 atoms): 690 to 2,438 s each on 4 vCPUs (AMD EPYC, Intel Xeon).", "relaxation of the sheet on the film with PET-MAD and D3, 16 runs (162 atoms): 338 to 727 s each on 4 vCPUs (AMD EPYC).", "r²SCAN+rVV10 relaxation of the stack in our DFT code, 16 runs (162 atoms): 112 to 568 s each on 16 vCPUs (AMD EPYC, Intel Xeon)."]}